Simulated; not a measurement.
{"formula": "LaAg4Sn", "space_group": "F-43m", "property": "orbital make-up of the electronic states", "method": {"name": "r²SCAN, with Löwdin's projections of the states", "program": "our DFT code", "known_error": "In our tests on 61 crystals, our DFT code and VASP agreed within 0.05 eV on a centre and 1 point on a share nine times in ten, but another choice of orbitals often changes a share by 10 to 60% of itself, and typically moves a centre by 0.1 eV, or by 0.3 for an early metal's d and 0.7 for a metal's p."}, "notes": ["Our DFT code projects the states on free atoms' orbitals, made orthogonal by Löwdin's method, and our own script averages over energy, so counts and shares are approximate.", "A shell's centre is the mean energy of the middle 80% of its filled states, over all its element's atoms, and its marks are the means around their 10% and 90% points. Its count includes its share of the bonds, so a formally empty shell has one too.", "Energies are from the Fermi level, and states are counted down to −12 eV, or −17 for La 5d, Sn 5s and Sn 5p. A shell may have gaps between its marks, so its centre is a mean and needn't be a level. Weight in a distant band can pull a mark far out, and the centre too.", "Densities of states are of both spins, and are converged to about 5%, except beside narrow peaks and in dips. Those at the Fermi level are averaged over about 0.1 eV, so beside a steep edge they take in its tail.", "The rest of the states lies in shells that aren't named, such as most elements' outer s, or in no orbital, as between the atoms. Most metals' empty p shells aren't projected on, so their neighbours' counts and shares take in part of that weight.", "The d shell of La is wide enough to take in part of the neighbours' states, so its weight in the filled states and at the Fermi level can be too high.", "The f shell of La is empty in the free atom, so its count is mixed in from other states, and its weight in the filled states and at the Fermi level depends much on the projection.", "These states are calculated without spin–orbit coupling, which would split Sn 5p."], "values": {"filled_shells": {"La 5d": {"electrons_per_atom": 2.3, "centre_eV": -3.19, "lower_mark_eV": -6.8, "upper_mark_eV": -0.5}, "La 4f": {"electrons_per_atom": 0.2, "centre_eV": -2.17, "lower_mark_eV": -5.8, "upper_mark_eV": -0.2}, "Ag 4d": {"electrons_per_atom": 9.8, "centre_eV": -5.42, "lower_mark_eV": -6.5, "upper_mark_eV": -4.3}, "Sn 5s": {"electrons_per_atom": 1.6, "centre_eV": -7.41, "lower_mark_eV": -8.7, "upper_mark_eV": -2.7}, "Sn 5p": {"electrons_per_atom": 3.1, "centre_eV": -2.76, "lower_mark_eV": -5.9, "upper_mark_eV": -1.1}}, "states_at_the_fermi_level_per_eV_per_atom": 0.45, "mean_states_per_eV_per_atom_in_ranges_from_the_fermi_level": {"−1.5 to 0 eV": 0.28, "−0.3 to 0 eV": 0.42, "0 to 0.3 eV": 0.69, "0 to 1.5 eV": 1.16}, "shares_at_the_fermi_level_percent": {"La 5d": 35, "Sn 5p": 13, "Ag 4d": 7, "La 4f": 5, "Sn 5s": 5, "the rest": 35}, "states_at_the_fermi_level_per_eV_per_atom_of_its_element": {"La 5d": 0.96, "La 4f": 0.14, "Ag 4d": 0.045, "Sn 5s": 0.13, "Sn 5p": 0.35}}, "structure": {"cell": {"a": 8.026}, "sites": [["La", "4a", 0, 0, 0], ["Ag", "16e", 0.6249, 0.6249, 0.6249], ["Sn", "4c", 0.25, 0.25, 0.25]], "relaxed_in": "r²SCAN", "starting_structure": "a calculated one from the Alexandria database"}, "ground_state": {"method": "r²SCAN", "program": "our DFT code", "energy_above_hull_meV_per_atom": 133, "magnetic_order": "none"}, "notes_on_the_results": {"notes": ["Within 1.5 eV of the Fermi level the density of states, per eV and atom and averaged over about 0.1 eV, is highest (6.66) at the upper end of that range. Unaveraged, it is under 0.002, as in a gap or a very light band, from about −0.94 to −0.69 eV."]}, "run_times": {"this_property": ["Our DFT code, r²SCAN single point with density of states (6 atoms, 8×8×8 k-mesh, 14×14×14 k-mesh for the density of states): 38 s on 4 vCPUs (AMD EPYC)."]}}